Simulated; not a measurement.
{"formula": "Pb4ZrTi3O12", "space_group": "I4mm", "property": "point defect", "of": {"defect": "interstitial H"}, "method": {"name": "r²SCAN supercell at one k-point, searched from several starting structures in PBEsol, corrected for its size, and set against HSE06's band edges", "program": "VASP 6.6.1, with our DFT code for the band edges and the permittivity, and pydefect 0.10.1 for the correction", "known_error": "Hydrogen's levels were 0.07 eV from measured ones on average in eight semiconductors, though in wide gaps it came out deep where a shallow state is also seen; formation energies were 0.5 eV off for Schottky and Frenkel pairs, nearly all in halides, and a like calculation of neutral oxygen vacancies was 0.8 eV off."}, "notes": ["Charges from +1 to −1 were calculated, in a supercell of 80 atoms whose images lie 11.1 Å apart. There, at one mean-value k-point, away from Γ, VASP relaxed twelve defect structures with PBEsol, and then, with r²SCAN, the best at each charge that the defect held. A relaxation stops, often at its first step in the second functional, once it is predicted to gain under 4 meV more in the first or 8 meV in the second, and that gain is counted. One that runs out of steps may have up to 50 meV left. The size correction (after Kumagai and Oba) uses a static permittivity of 20 to 99 by axis.", "Only its likeliest places were calculated, so a lower one may have been missed. Only the nearest neighbours are listed, so longer bonds may be left out. In such a compound of Pb and Ti, HSE06's gap may be too wide as well as too narrow, and the levels' depths err with it. The edges' error also passes into the formation energies of charged states, and of those with a shallow or localised carrier.", "The remaining notes are on the crystal's structure and ground state.", "The gap in r²SCAN is typically 20 to 30% too narrow, by our tests."], "caution": "Some of these results are doubtful; see the notes after them.", "values": {"host_band_gap_eV": 3.33, "stable_charges": [1, -1], "transition_levels": [{"charges": "+1/-1", "above_valence_band_eV": 2.87, "below_conduction_band_eV": 0.46}], "formation_energy_with_fermi_level_at_valence_band_top_eV": {"+1": -0.85, "-1": 4.9}, "formation_energy_with_fermi_level_in_mid_gap_eV": 0.82, "growth_for_these_energies": {"favours_the_defect": "most", "chemical_potentials_from_elements_at_0_K_eV": {"H": -0.71}, "in_equilibrium_with": ["H₂ gas at 1000 K and 1 bar"]}}, "structure": {"cell": {"a": 7.869, "c": 8.669}, "sites": [["Pb", "8c", 0.241, 0.241, 0], ["Zr", "2a", 0, 0, 0.2853], ["Ti", "2a", 0, 0, 0.7703], ["Ti", "4b", 0, 0.5, 0.2744], ["O", "2a", 0, 0, 0.0594], ["O", "2a", 0, 0, 0.5675], ["O", "4b", 0, 0.5, 0.0734], ["O", "8d", 0.2482, 0, 0.8185], ["O", "8d", 0.2601, 0, 0.3261]], "relaxed_in": "r²SCAN", "starting_structure": "an ordered model of a disordered alloy, made by putting other elements into a structure from the Materials Project or the Crystallography Open Database and relaxing it with the learned potential PET-OMat"}, "ground_state": {"method": "r²SCAN", "program": "our DFT code", "energy_above_hull_meV_per_atom": 17, "magnetic_order": "none"}, "notes_on_the_results": {"notes": ["Aligned by the mean electrostatic potential, HSE06's valence-band top lies 0.39 eV below r²SCAN's, and its conduction-band bottom 0.53 eV above r²SCAN's, whose gap is 2.41 eV with the supercell's settings. These values leave out spin–orbit coupling, which narrows the ground state's gap by 0.02 eV. Unless it is said below, a deep level stays put while those edges move, so its depth changes by that edge's shift.", "The level (+1/−1) takes more than one electron at once (negative U), and there the charge 0 lies 0.18 eV higher with its electron self-trapped (and its self-interaction taken out).", "At a charge of +1, it has 1 O at 0.97 Å. At a charge of −1, it has 1 Zr at 1.92 Å, 1 Pb at 1.93 Å and 2 O at 2.14 to 2.19 Å.", "The following capture's numbers are only for information, and aren't settled, since one of its two states is never stable. At a charge of 0 the defect can capture a hole from the valence-band top, which frees 3.05 eV. The atoms then move, by 1.7 amu^½ Å in mass-weighted distance, and give 0.73 eV to phonons, so the emission peaks at 2.32 eV. Of that relaxation, 0.28 eV is the correction for the cell's size, mostly for the ions' polarisation beyond it. The motion and its forces are only those within the cell. By the forces that set off that motion, the phonons' mean energy is 80 meV, and so the Huang–Rhys factor is 9.0. That makes the band 0.57 eV wide at half its height in the cold, and 0.59 eV at 300 K. The two states' parabolas cross 1.9 eV up, which is the classical barrier to capture without light. Any error in HSE06's gap passes into these energies. This capture is at the level (+1/0), 3.05 eV above the valence-band top and 0.28 eV below the conduction-band bottom. That isn't among the levels above, since the state at a charge of 0 misses being stable by 0.18 eV where it comes nearest. In that state the electron traps itself. 76% of its orbital is on one Ti. The Ti's 6 bonds to O, of 1.78 to 2.37 Å, lengthen by between 0.00 and 0.10 Å.", "With the Fermi level at the valence-band top, the formation energy is 2.20 eV at a charge of 0. By these runs that charge is never stable.", "H₂ is taken as no richer than at 1000 K and 1 bar, and all else is at 0 K. Steam and hydrogen's other gaseous compounds are counted only as solids at 0 K, so in a crystal that hydrogen reduces easily the true formation energy is higher. With the Fermi level less than 0.85 eV above the valence-band top its energy is below zero, so it would form until it had pushed the Fermi level back."]}, "run_times": {"this_property": ["Our DFT code, r²SCAN single point (20 atoms, 32 k-points): 10 s on 4 vCPUs (AMD EPYC).", "Our DFT code, HSE06 single point (20 atoms, 32 k-points): 41 s on 16 vCPUs (AMD EPYC).", "Our DFT code, r²SCAN single point with band energies (20 atoms, 4×4×4 k-mesh, bands at 4 k-points): 15 s on 4 vCPUs (AMD EPYC).", "Our DFT code, r²SCAN DFPT Γ-point phonons, permittivity and Born charges with their ground state (20 atoms, 75 k-points, 75-point k-mesh for the density and further k-points of its own for the field's response): 69 s on 16 vCPUs (AMD EPYC).", "Our DFT code, r²SCAN DFPT Γ-point phonons with their ground state (20 atoms, 6×6×6 k-mesh): 2.3 min on 16 vCPUs (AMD EPYC).", "pydefect, finite-size charge corrections, 15 runs: 2 to 6 s each on 4 vCPUs, summing to 44 s.", "Its runs, timed or not, include those on the perfect crystal, and any on an element, but not those behind its hull of competing phases."]}}